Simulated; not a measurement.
{"molecule": "MnMe", "what": "How methylmanganese ionises, takes up an electron and breaks into ions, in the gas", "formula": "CH3Mn", "ligands": {"Me": "methyl"}, "about": "Each species is calculated as one molecule in vacuum, in its lowest form found. Molecules are chosen to fill series, and some have never been made.", "series": ["The ions of MMe, in the gas", "The ions of MnX, in the gas", "The ions of MnMe(CO)ₙ, in the gas", "Ions by the loss of Me from MMe, in the gas", "Ions by the loss of X from MnX, in the gas", "Ions by the loss of Me from MnMe(CO)ₙ, in the gas"], "method": {"program": "PySCF 2.15.1, with density fitting. Our own code converges most of its orbitals, by direct minimisation, moves the atoms, and does some of its sums in a faster order.", "structures": "Relaxed in ωB97X-D3(BJ) and def2-TZVP (def2-SVP on C and H past 12 atoms), with core potentials beyond Kr, and with diffuse s and p functions for an anion. Differences of its forces gave the harmonic vibrations. Hirshfeld's charges and spins rest on spherical, spin-restricted Hartree–Fock atoms in their ground configurations, with fractional fillings.", "search": "A neutral's shapes, conformers and spins were searched with the learned potential OrbMol-v2, and then with DFT. Each ion was relaxed in its likely spins, first in def2-SVP, from the neutral's structure, from forms that the potential proposed and, with up to 8 atoms, from stretched and bent ones. It's the lowest form that any start reached, even if its bonds changed. Other isomers weren't searched for, and may lie lower.", "energies": "Differences of single points on those structures, with all electrons and scalar relativity (X2C), in x2c-TZVPPall with diffuse s, p and d functions (on H, x2c-TZVPall with a diffuse s). Each electronic state is the lowest found in ωB97X-D3(BJ), and the other methods start from it. Open shells are unrestricted, and so is a singlet where that was found to lower it. The main method is ωB97M-V, whose VV10 term is added after convergence, and B2GP-PLYP is a double hybrid. Each species has the spin that is lowest in ωB97M-V, unless all three other functionals put another lower. PBE0, and r²SCAN more so, tend to spread a hole or an extra electron too widely, which makes such ions too stable. An anion counts only if it holds its electron, in ωB97M-V and at its own structure, since the energy of one that doesn't depends on the basis.", "CCSD(T)": "On BHandHLYP's determinant of the same state, in x2c-QZVPPall with diffuse s to f functions (on H, x2c-TZVPPall with diffuse s and p). The empty orbitals are cut to the natural ones with fillings over about 10⁻⁴, and MP2 adds the rest. The valence is correlated, with the outer core of groups 1 to 12 and the filled d shell of groups 13 and 14. It isn't extrapolated to a complete basis.", "shared_terms": "Every method's value includes the same spin–orbit shift, from two-component X2C with Boettger's screening, in a split-valence basis, with 30% exact and 70% non-collinear Slater exchange, whose spin part is scaled where a transition metal's spin would otherwise change. In tests that scaling itself lowered a state by up to 0.14 eV (2% of an ionisation energy), and which states had it isn't recorded. The shift can also miss much of a degenerate level's lowering, which matters most in small radicals of heavy metals. Adiabatic values and thresholds are for 0 K, with the same unscaled zero-point energies. Vertical ones have none. An affinity is positive where the anion lies below the neutral.", "neutrals_whose_search_was_refined_in_PBE0-D3(BJ)_in_dft": ["CH3"]}, "checks_against_measurements": ["On 24 measured vertical ionisation energies of transition metals' compounds (d⁰ and d¹⁰ halides and oxides, metallocenes and two carbonyls), ωB97M-V is off by a mean of 0.22 eV (2.3%), which passes the limit of 5% that was set beforehand, as do its trends. Its mean signed error is -0.7%, and its largest is 0.64 eV. Its differences between related molecules are 32% off, and 27 of the 30 that are clearly not zero have the right sign. The other methods' mean errors are PBE0-D3(BJ) 3.5% on 24, r²SCAN-D4 4.2% on 24, B2GP-PLYP-D3(BJ) 4.2% on 24, CCSD(T) 1.6% on 16.", "On 23 measured adiabatic ionisation energies of transition metals' compounds (small oxides, carbonyls, Cp compounds and three monofluorides), ωB97M-V is off by a mean of 0.22 eV (2.9%), which passes the limit of 5% that was set beforehand, as do its trends. It had no case like this one, so this counts as unchecked.", "On 36 measured adiabatic electron affinities of transition metals' compounds (mostly oxides and carbonyls, with only two halides), ωB97M-V is off by a mean of 0.20 eV (9.8%), which passes the limit of 12% that was set beforehand, as do its trends. It had no case like this one, so this counts as unchecked.", "On 14 measured vertical detachment energies (two thirds of them of metal halides' closed-shell anions), ωB97M-V is off by a mean of 0.13 eV (2.7%), but that is too few to judge. It gave no value for 1 more. Its mean signed error is -2.0%, and its largest is 0.22 eV. Its differences between related molecules are 17% off, and 5 of the 5 that are clearly not zero have the right sign. The other methods' mean errors are PBE0-D3(BJ) 11.1% on 14, r²SCAN-D4 15.0% on 14, B2GP-PLYP-D3(BJ) 5.4% on 14, CCSD(T) 1.2% on 14.", "On 16 measured thresholds of dissociative ionisation (of halomethanes, three hydrides and three carbonyls), ωB97M-V is off by a mean of 0.25 eV (2.1%), which passes the limit of 3% that was set beforehand, as do its trends. It had no case like this one, so this counts as unchecked.", "Vertical affinities and the other thresholds have no check of their own."], "check_of_the_search": "120 of these molecules, of up to 25 atoms, were drawn at random and calculated again from other starts, with twice the search. Of 63 main-group ones, 59 kept their ionisation energies and adiabatic affinity within 0.05 eV (about 0.5% of an ionisation energy), and in 1 a value changed by over 0.2 eV or only one search found the ion. Of 57 with a transition metal, 54 kept their ionisation energies and adiabatic affinity within 0.05 eV (about 0.5% of an ionisation energy), and in none a value changed by over 0.2 eV or only one search found the ion.", "check_in_a_second_code": "Psi4 1.11 repeated ωB97M-V's single points for 56 small molecules drawn at random, from its own first guess and with no search for the electronic state. Of 99 adiabatic ionisation energies and affinities, 88 agree within 0.02 eV (about 0.2% of an ionisation energy, or 1% of an affinity), and 9 differ by over 0.1 eV. In 8 of those Psi4's total energies are the higher, as they would be if it stopped in a higher state. The median difference is 0.3 meV. ", "doubts": ["Some of these results are doubtful; see the notes after them."], "ionisation": {"vertical_ionisation_energy": {"eV": {"ωB97M-V": 6.67, "PBE0-D3(BJ)": 6.66, "r²SCAN-D4": 6.7, "B2GP-PLYP-D3(BJ)": 6.67, "CCSD(T)": 6.75}, "agreement": "They agree on its sign, and span 0.09 eV (1% of ωB97M-V's).", "of_which_eV": {"spin–orbit": 0.0}}, "adiabatic_ionisation_energy": {"eV": {"ωB97M-V": 6.59, "PBE0-D3(BJ)": 6.56, "r²SCAN-D4": 6.56, "B2GP-PLYP-D3(BJ)": 6.59, "CCSD(T)": 6.66}, "agreement": "They agree on its sign, and span 0.10 eV (2% of ωB97M-V's).", "of_which_eV": {"zero-point": 0.03, "spin–orbit": 0.0}}, "the_ion's_relaxation_from_the_neutral's_structure_in_ωB97M-V_eV": -0.12, "the_orbital_that_is_emptied_in_ωB97M-V": {"percent_on": {"Mn 4s": 52, "C 2p": 25, "C 2s": 5, "beyond the free atoms' filled and partly filled shells": 17}, "rms_radius_Å": 2.0, "without_that_electron_it_is_a": "sextet"}}, "attachment": {"vertical_electron_affinity": {"eV": {"ωB97M-V": 0.96, "PBE0-D3(BJ)": 0.72, "r²SCAN-D4": 0.73, "B2GP-PLYP-D3(BJ)": 0.76, "CCSD(T)": 0.86}, "agreement": "They agree on its sign, and span 0.24 eV (25% of ωB97M-V's).", "of_which_eV": {"spin–orbit": 0.0}}, "adiabatic_electron_affinity": {"eV": {"ωB97M-V": 0.99, "PBE0-D3(BJ)": 0.74, "r²SCAN-D4": 0.75, "B2GP-PLYP-D3(BJ)": 0.8, "CCSD(T)": 0.89}, "agreement": "They agree on its sign, and span 0.25 eV (25% of ωB97M-V's).", "of_which_eV": {"zero-point": 0.03, "spin–orbit": 0.0}}, "anion's_vertical_detachment_energy": {"eV": {"ωB97M-V": 0.97, "PBE0-D3(BJ)": 0.73, "r²SCAN-D4": 0.74, "B2GP-PLYP-D3(BJ)": 0.78, "CCSD(T)": 0.88}, "agreement": "They agree on its sign, and span 0.24 eV (25% of ωB97M-V's).", "of_which_eV": {"spin–orbit": 0.0}}, "the_ion's_relaxation_from_the_neutral's_structure_in_ωB97M-V_eV": 0.0, "the_extra_electron's_orbital_in_the_relaxed_anion_in_ωB97M-V": {"percent_on": {"Mn 4s": 67, "Mn 3d": 12, "C 2p": 5, "beyond the free atoms' filled and partly filled shells": 12}, "rms_radius_Å": 2.5, "without_that_electron_it_is_a": "septet"}}, "breaking": {"a_threshold_is": "The least energy that an electron has to bring, for two parts at rest in their lowest forms. An ion can appear later than that, since no barrier or rate of breaking is calculated, and attachment happens only at the molecule's resonances, which aren't calculated either. A negative threshold means that the step gives out energy. To break a bond into neutrals or an ion pair, an electron usually has to excite the molecule first, which can take several eV more than the energy given. Only the breaks that are listed were calculated, and another, such as one within a ligand or the loss of H2 or HX, may need less.", "breaks": [{"parts": [{"species": "Mn", "name": "manganese atom", "spins": {"Mn": "sextet", "Mn⁺": "septet"}, "in_ωB97M-V_eV": {"adiabatic ionisation energy": 7.56}, "notes": ["The lowest form found of Mn⁻ doesn't hold its electron in ωB97M-V."]}, {"species": "CH3", "name": "methyl radical", "spins": {"CH3": "doublet", "CH3⁺": "singlet", "CH3⁻": "singlet"}, "in_ωB97M-V_eV": {"adiabatic ionisation energy": 9.74, "adiabatic electron affinity": 0.05}}], "thresholds": [{"bond dissociation energy at 0 K": "MnMe → Mn + CH3", "eV": {"ωB97M-V": 1.18, "PBE0-D3(BJ)": 1.54, "r²SCAN-D4": 1.66, "B2GP-PLYP-D3(BJ)": 1.22, "CCSD(T)": 1.33}, "agreement": "They agree on its sign, and span 0.48 eV (41% of ωB97M-V's).", "of_which_eV": {"zero-point": -0.1, "spin–orbit": 0.0}}, {"dissociative ionisation": "e⁻ + MnMe → Mn⁺ + CH3 + 2 e⁻", "eV": {"ωB97M-V": 8.75, "PBE0-D3(BJ)": 8.67, "r²SCAN-D4": 8.62, "B2GP-PLYP-D3(BJ)": 8.58, "CCSD(T)": 8.73}, "agreement": "They agree on its sign, and span 0.17 eV (2% of ωB97M-V's).", "of_which_eV": {"zero-point": -0.1, "spin–orbit": 0.0}, "dissociation_energy_of_MnMe⁺_into_these_in_ωB97M-V_eV": 2.16}, {"dissociative ionisation": "e⁻ + MnMe → Mn + CH3⁺ + 2 e⁻", "eV": {"ωB97M-V": 10.92, "PBE0-D3(BJ)": 11.53, "r²SCAN-D4": 11.82, "B2GP-PLYP-D3(BJ)": 11.0, "CCSD(T)": 11.13}, "agreement": "They agree on its sign, and span 0.90 eV (8% of ωB97M-V's).", "of_which_eV": {"zero-point": -0.06, "spin–orbit": 0.0}, "dissociation_energy_of_MnMe⁺_into_these_in_ωB97M-V_eV": 4.33}, {"dissociative attachment": "e⁻ + MnMe → Mn + CH3⁻", "eV": {"ωB97M-V": 1.13, "PBE0-D3(BJ)": 1.62, "r²SCAN-D4": 1.79, "B2GP-PLYP-D3(BJ)": 1.27, "CCSD(T)": 1.27}, "agreement": "They agree on its sign, and span 0.66 eV (58% of ωB97M-V's).", "of_which_eV": {"zero-point": -0.13, "spin–orbit": 0.0}, "dissociation_energy_of_MnMe⁻_into_these_in_ωB97M-V_eV": 2.12}, {"ion pair": "e⁻ + MnMe → Mn⁺ + CH3⁻ + e⁻", "eV": {"ωB97M-V": 8.69, "PBE0-D3(BJ)": 8.74, "r²SCAN-D4": 8.75, "B2GP-PLYP-D3(BJ)": 8.63, "CCSD(T)": 8.68}, "agreement": "They agree on its sign, and span 0.12 eV (1% of ωB97M-V's).", "of_which_eV": {"zero-point": -0.13, "spin–orbit": 0.0}}]}], "notes": ["In ωB97M-V the lowest dissociative ionisation here is e⁻ + MnMe → Mn⁺ + CH3 + 2 e⁻, at 8.75 eV. It's the lowest in the other methods too."]}, "structures": [{"species": "MnMe", "spin": "septet", "⟨S²⟩_in_ωB97M-V": 12.0, "spins_relaxed": ["singlet", "triplet", "quintet", "septet"], "electronic_energies_of_other_low_spins_over_this_one_eV": {"quintet": {"ωB97M-V": -0.18, "PBE0-D3(BJ)": 0.15, "r²SCAN-D4": 0.16, "B2GP-PLYP-D3(BJ)": 0.12, "note": "This is a mixture of spins (⟨S²⟩ is 6.57 in ωB97M-V), so the pure quintet's gap may differ much."}}, "starts_relaxed": {"by the learned potential": 40, "by DFT": 20}, "in_ωB97X-D3(BJ)": {"parts": [{"part": "Mn", "count": 1, "Hirshfeld_charge_e": 0.29, "Hirshfeld_spin": 5.82}, {"part": "Me", "count": 1, "distances_Å": {"Mn–C": 2.12}, "Hirshfeld_charge_e": -0.29, "Hirshfeld_spin": 0.18}], "zero_point_energy_eV": 0.914, "harmonic_wavenumbers_cm⁻¹": "435 509 509 1169 1452 1452 3021 3098 3098", "atoms_Å": "Mn 0.000 0.000 0.000; C 0.849 -0.556 1.861; H 0.946 -1.645 1.954; H 1.850 -0.130 1.994; H 0.237 -0.213 2.705"}}, {"species": "MnMe⁺", "spin": "sextet", "⟨S²⟩_in_ωB97M-V": 8.78, "spins_relaxed": ["doublet", "quartet", "sextet", "octet"], "starts_relaxed": {"by the learned potential": 34, "by DFT": 8}, "in_ωB97X-D3(BJ)": {"parts": [{"part": "Mn", "count": 1, "Hirshfeld_charge_e": 0.97, "Hirshfeld_spin": 4.97}, {"part": "Me", "count": 1, "distances_Å": {"Mn–C": 1.998}, "Hirshfeld_charge_e": 0.03, "Hirshfeld_spin": 0.03}], "zero_point_energy_eV": 0.944, "harmonic_wavenumbers_cm⁻¹": "524 634 635 1192 1424 1424 3060 3166 3166", "atoms_Å": "Mn 0.000 0.000 0.000; C 0.789 -0.522 1.760; H 0.868 -1.611 1.799; H 1.779 -0.069 1.848; H 0.136 -0.161 2.558"}}, {"species": "MnMe⁻", "spin": "sextet", "⟨S²⟩_in_ωB97M-V": 8.78, "spins_relaxed": ["doublet", "quartet", "sextet", "octet"], "starts_relaxed": {"by the learned potential": 34, "by DFT": 8}, "in_ωB97X-D3(BJ)": {"parts": [{"part": "Mn", "count": 1, "Hirshfeld_charge_e": -0.52, "Hirshfeld_spin": 4.94}, {"part": "Me", "count": 1, "distances_Å": {"Mn–C": 2.167}, "Hirshfeld_charge_e": -0.48, "Hirshfeld_spin": 0.06}], "zero_point_energy_eV": 0.882, "harmonic_wavenumbers_cm⁻¹": "332 427 428 1097 1445 1445 2966 3042 3042", "atoms_Å": "Mn 0.000 0.000 0.000; C 1.959 0.300 -0.877; H 2.536 1.059 -0.325; H 2.550 -0.630 -0.872; H 1.885 0.637 -1.923"}}], "notes_on_the_results": {"doubts": ["The methods disagree on the spin of MnMe: the quintet is lower in ωB97M-V, by up to 0.18 eV. The relaxed MnMe is taken as the septet in every method."]}, "run_times": ["search over shapes, conformers and spins, with the learned potential OrbMol-v2 (5 atoms): 12 s on 4 vCPUs (AMD EPYC).", "ωB97X-D3(BJ) relaxations of a neutral species, with its vibrations, and its single points in four functionals and with spin–orbit coupling, and its ions at that structure, its Hartree–Fock orbitals and its dipole in small fields, in PySCF, 3 runs (1 to 5 atoms): 35 to 231 s each on 4 vCPUs (AMD EPYC).", "CCSD(T) in a quadruple-zeta basis, in PySCF, 3 runs (5 atoms): 78 to 179 s each on 8 vCPUs (AMD EPYC).", "search over the ions' shapes, conformers and spins, with the learned potential OrbMol-v2, 2 runs (4 to 5 atoms): 21 to 24 s each on 4 vCPUs (AMD EPYC).", "ωB97X-D3(BJ) relaxations of a cation, with its vibrations, and its single points in four functionals and with spin–orbit coupling, in PySCF, 3 runs (1 to 5 atoms): 17 to 120 s each on 4 vCPUs (AMD EPYC).", "ωB97X-D3(BJ) relaxations of an anion, with its vibrations, and its single points in four functionals and with spin–orbit coupling, in PySCF, 2 runs (4 to 5 atoms): 29 to 186 s each on 4 vCPUs (AMD EPYC).", "CCSD(T) in a quadruple-zeta basis, in PySCF, 5 runs (1 to 4 atoms): 9 to 21 s each on 4 vCPUs (AMD EPYC).", "ωB97X-D3(BJ) relaxations of an anion, in PySCF (1 atoms): 44 s on 4 vCPUs (AMD EPYC)."]}